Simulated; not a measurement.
{"formula": "Ca2NiPdN", "space_group": "P4/mmm", "property": "orbital make-up of the electronic states", "method": {"name": "r²SCAN, with Löwdin's projections of the states", "program": "our DFT code", "known_error": "In our tests on 61 crystals, our DFT code and VASP agreed within 0.05 eV on a centre and 1 point on a share nine times in ten, but another choice of orbitals often changes a share by 10 to 60% of itself, and typically moves a centre by 0.1 eV, or by 0.3 for an early metal's d and 0.7 for a metal's p."}, "notes": ["Our DFT code projects the states on free atoms' orbitals, made orthogonal by Löwdin's method, and our own script averages over energy, so counts and shares are approximate.", "A shell's centre is the mean energy of the middle 80% of its filled states, over all its element's atoms, and its marks are the means around their 10% and 90% points. Its count includes its share of the bonds, so a formally empty shell has one too.", "What a shell has below the lowest energy that is counted, as in the 2s bands of N, O and F, is left out, so its count can be short.", "Energies are from the Fermi level, and states are counted down to −12 eV. A shell may have gaps between its marks, so its centre is a mean and needn't be a level. Weight in a distant band can pull a mark far out, and the centre too.", "Densities of states are of both spins, and are converged to about 5%, except beside narrow peaks and in dips. Those at the Fermi level are averaged over about 0.1 eV, so beside a steep edge they take in its tail.", "The rest of the states lies in shells that aren't named, such as most elements' outer s, or in no orbital, as between the atoms. Most metals' empty p shells aren't projected on, so their neighbours' counts and shares take in part of that weight.", "The empty d shell of Ca is projected on for the shares, and not for the counts.", "The d shell of Ca is wide enough to take in part of the neighbours' states, so its weight at the Fermi level can be too high."], "caution": "The crystal's structure or ground state is in some doubt; see the notes after the results.", "values": {"filled_shells": {"Ni 3d": {"electrons_per_atom": 8.7, "centre_eV": -2.27, "lower_mark_eV": -4.7, "upper_mark_eV": -1.0}, "Pd 4d": {"electrons_per_atom": 9.7, "centre_eV": -2.4, "lower_mark_eV": -2.9, "upper_mark_eV": -1.7}, "N 2p": {"electrons_per_atom": 4.6, "centre_eV": -4.21, "lower_mark_eV": -6.2, "upper_mark_eV": -1.2}}, "states_at_the_fermi_level_per_eV_per_atom": 0.36, "mean_states_per_eV_per_atom_in_ranges_from_the_fermi_level": {"−1.5 to 0 eV": 0.53, "−0.3 to 0 eV": 0.35, "0 to 0.3 eV": 0.51, "0 to 1.5 eV": 0.4}, "shares_at_the_fermi_level_percent": {"Ni 3d": 46, "N 2p": 26, "Ca 3d": 17, "Pd 4d": 3, "the rest": 8}, "states_at_the_fermi_level_per_eV_per_atom_of_its_element": {"Ca 3d": 0.15, "Ni 3d": 0.83, "Pd 4d": 0.05, "N 2p": 0.47}}, "structure": {"cell": {"a": 4.983, "c": 3.519}, "sites": [["Ca", "2e", 0, 0.5, 0.5], ["Ni", "1a", 0, 0, 0], ["Pd", "1c", 0.5, 0.5, 0], ["N", "1b", 0, 0, 0.5]], "relaxed_in": "r²SCAN", "starting_structure": "a calculated one from the Alexandria database"}, "ground_state": {"method": "r²SCAN", "program": "our DFT code", "energy_above_hull_meV_per_atom": 42, "magnetic_order": "none", "kind_of_order_is_decided_in_this_method": false}, "notes_on_the_results": {"notes": ["Within 1.5 eV of the Fermi level the density of states, per eV and atom and averaged over about 0.1 eV, is highest (0.87) at the lower end of that range. Within 1.5 eV of the Fermi level it is lowest (0.22) at +0.55 eV.", "The remaining notes are on the crystal's structure and ground state.", "The magnetic order is undecided, since the lowest states are too close to rank with confidence."]}, "run_times": {"this_property": ["Our DFT code, r²SCAN single point with density of states, 2 runs (5 atoms, 490 k-points, 3,211-point k-mesh for the density of states): 19 to 21 s each on 4 vCPUs (AMD EPYC).", "Of these, the runs added for the analysis of the shells (methods run: r²SCAN) used 84 vCPU-seconds.", "Of these, the runs added for the analysis of the Fermi level (methods run: r²SCAN) used 76 vCPU-seconds.", "A calculation may also rest on runs that weren't added for it."]}}